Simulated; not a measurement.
{"formula": "Li5CoH8", "space_group": "Cmmm", "property": "effective masses", "method": {"name": "r²SCAN without spin–orbit coupling or phonons, as the bare bands' conductivity masses, averaged over each edge's carriers at 300 K", "program": "The DFT code and BoltzTraP2 26.3.1"}, "notes": ["A carrier's mass is the harmonic mean over directions.", "The distance to the next band is the least at one k-point, among the states within 0.1 eV of the edge.", "Coordinates of k are in the reciprocal axes of the conventional cell.", "The remaining notes are on the crystal's structure and ground state.", "The gap in r²SCAN is typically 20 to 30% too narrow, by our tests."], "caution": "Some of these results are doubtful; see the notes after them.", "values": {"electron_mass_mₑ": 1.0, "electron_masses_by_direction_mₑ": {"along a": 0.6, "along b": 1.1, "along c": 2.4}, "electron_density_of_states_mass_mₑ": 1.1, "effective_density_of_conduction_states_at_300_K_per_cm3": 2.8e+19, "conduction_bottom_at": "zone-boundary point k = (0, 1, 0.5)", "distance_to_the_next_conduction_band_eV": 0.28, "hole_mass_mₑ": 5.8, "hole_masses_by_direction_mₑ": {"along c": 5.1, "along a": 5.4, "along b": 7.5}, "hole_density_of_states_mass_mₑ": 10, "effective_density_of_valence_states_at_300_K_per_cm3": 8.5e+20, "valence_top_at": "zone-boundary point k = (0, 0, 0.5)", "distance_to_the_next_valence_band_eV": 0.06}, "structure": {"cell": {"a": 5.526, "b": 7.63, "c": 5.514}, "sites": [["Li", "2a", 0, 0, 0], ["Li", "8m", 0.25, 0.25, 0.2498], ["Co", "2d", 0, 0, 0.5], ["H", "4i", 0, 0.2585, 0], ["H", "4j", 0, 0.2008, 0.5], ["H", "8o", 0.1997, 0, 0.3058]], "relaxed_in": "r²SCAN", "starting_structure": "a calculated one, made by putting other elements into a structure from the Materials Project or the Crystallography Open Database and relaxing it with the learned potential PET-OMat"}, "ground_state": {"method": "r²SCAN", "program": "dft", "energy_above_hull_meV_per_atom": 20, "magnetic_order": "none"}, "notes_on_the_results": {"notes": ["HSE06 puts the valence top at Γ, so the holes' masses may differ from these."], "on_the_method": {"known_error": "We have no test on bands as narrow as its holes', whose masses depend strongly on the functional, and whose real carriers often hop as small polarons."}}, "run_times": {"this_property": ["r²SCAN single point with band energies, 2 runs (14 atoms, 72 k-points): 5 s (bands at 19 k-points) and 7 s (bands at 83 k-points) on 4 vCPUs (Intel Xeon).", "r²SCAN single point with band energies, 4 runs (14 atoms, 72 k-points): from 3 s (bands at 288 k-points) to 8 s (bands at 320 k-points) on 16 vCPUs, summing to 22 s.", "BoltzTraP2, band interpolation and Boltzmann transport (14 atoms, 6 bands, 608 irreducible k-points): 37 s on 4 vCPUs (AMD EPYC).", "Together these used 9.1 vCPU-minutes."]}}